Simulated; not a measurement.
{"formula": "Cu2ZnSiTe4", "space_group": "I-42m", "property": "point defect", "of": {"defect": "Te vacancy"}, "method": {"name": "r²SCAN+rVV10 supercell at one k-point, searched from several starting structures in PBEsol, corrected for its size, and set against HSE06's band edges, with the energies of the states that are stable or nearly so from a larger supercell of 128 atoms", "program": "VASP 6.6.1, with our DFT code for the band edges and the permittivity, and pydefect 0.10.1 for the correction", "known_error": "Seven anion vacancies' levels were 0.6 eV from measured ones on average; formation energies were 0.5 eV off for Schottky and Frenkel pairs, nearly all in halides, and a like calculation of neutral oxygen vacancies was 0.8 eV off; those tests had no larger supercell."}, "notes": ["Charges from +2 to −4 were calculated, in a supercell of 48 atoms whose images lie 11.1 Å apart. There, at one mean-value k-point, away from Γ, VASP relaxed 18 defect structures with PBEsol, and then, with r²SCAN+rVV10, the best at each charge that the defect held. A relaxation stops, often at its first step in the second functional, once it is predicted to gain under 4 meV more in the first or 8 meV in the second, and that gain is counted. One that runs out of steps may have up to 50 meV left. The size correction (after Kumagai and Oba) uses a static permittivity of 12.6 to 12.7 by axis.", "The remaining notes are on the crystal's structure and ground state.", "r²SCAN+rVV10 puts Cu's and Ag's filled d levels too high, so such a compound's gap is typically 0.6 to 1.1 eV too narrow, and can close.", "With spin–orbit coupling a gap in r²SCAN+rVV10 is usually too narrow, so it needn't be nearer the real one than the gap without."], "caution": "Some of these results are doubtful; see the notes after them.", "values": {"host_band_gap_eV": 1.03, "stable_charges": [0, -1, -2], "further_charges_may_be_stable": true, "transition_levels": [{"charges": "0/-1", "above_valence_band_eV": null, "below_conduction_band_eV": null}, {"charges": "-1/-2", "above_valence_band_eV": null, "below_conduction_band_eV": null}], "formation_energy_with_fermi_level_at_valence_band_top_eV": {"0": 2.51, "-1": null, "-2": 4.08, "-3": 5.56, "-4": 6.95}, "formation_energy_with_fermi_level_in_mid_gap_eV": 2.51, "growth_for_these_energies": {"favours_the_defect": "most", "chemical_potentials_from_elements_at_0_K_eV": {"Te": -0.15}, "in_equilibrium_with": ["the phases into which the crystal would decompose, in its place", "solid Cu₄Si from our own calculations", "solid Si₂Te₃ from our own calculations", "solid ZnTe from the Materials Project"]}, "unpaired_electrons": {"0": 0, "-1": 1, "-2": 0}}, "structure": {"cell": {"a": 5.947, "c": 11.842}, "sites": [["Cu", "4d", 0, 0.5, 0.25], ["Zn", "2a", 0, 0, 0], ["Si", "2b", 0, 0, 0.5], ["Te", "8i", 0.2422, 0.2422, 0.3703]], "relaxed_in": "r²SCAN+rVV10", "starting_structure": "a calculated one from the Materials Project"}, "ground_state": {"method": "r²SCAN+rVV10", "program": "our DFT code", "energy_above_hull_meV_per_atom": 11, "magnetic_order": "none"}, "notes_on_the_results": {"notes": ["Aligned by the mean electrostatic potential, HSE06's valence-band top lies 0.42 eV below r²SCAN+rVV10's, and its conduction-band bottom 0.11 eV above r²SCAN+rVV10's, whose gap is 0.50 eV with the supercell's settings. These values leave out spin–orbit coupling, which narrows the ground state's gap by 0.17 eV. Unless it is said below, a deep level stays put while those edges move, so its depth changes by that edge's shift.", "With r²SCAN+rVV10, VASP also relaxed the states that are stable or nearly so in a larger supercell, of 128 atoms whose images lie 16.8 Å apart, and corrected them likewise. That changed their energies by +0.03 eV at 0, +0.12 eV at −1, +0.32 eV at −2 and +0.23 eV at −3. The results include those changes, while the structures, the relaxation that follows a capture and any other state's energy are the first cell's. Counting from the valence-band top, the first cell alone gave (0/−1) at 0.52 eV; (−1/−2) at 0.77 eV. Not all of that is settled. A still larger cell might move (−1/−2) by up to as much again, either way.", "It isn't clear whether one of its orbitals shifts with a band edge from r²SCAN to HSE06, which leaves its level (−1/−2) unsettled.", "At a charge of 0, its 2 nearest Cu (at first 2.54 Å away) move about 0.45 Å outwards, its nearest Si (at first 2.55 Å away) moves about 0.5 Å inwards, and its nearest Zn (at first 2.66 Å away) moves about 0.6 Å outwards. At a charge of −1, with one unpaired electron and 59% of the atoms' spin on two Cu, one Zn, one Si and two Te, one Cu atom nearby moves 1.8 Å towards the site, and then has 1 Cu at 2.38 Å, 1 Si at 2.45 Å, 1 Zn at 2.53 Å and 1 Te at 2.72 Å, while one other Cu atom moves 1.8 Å towards the site. At a charge of −2, one Cu atom nearby moves 1.8 Å towards the site, and then has 1 Cu at 2.35 Å, 1 Si at 2.42 Å, 1 Zn at 2.46 Å and 1 Te at 2.71 Å, while one other Cu atom moves 1.7 Å towards the site.", "These energies put the crystal 11 meV per atom above its competing phases of other formulas, which is within the functional's error, so it is taken as level with them, which narrows the chemical potentials' range or fixes them.", "At a charge of −1 the defect can capture a hole from the valence-band top, which frees 0.61 eV. Its luminescence isn't settled, since its level (0/−1) turns on whether one of its orbitals moves with a band edge, which is in doubt, so these numbers are only for information. The atoms then rearrange, by 27.3 amu^½ Å in mass-weighted distance, and give 0.20 eV to phonons, so the emission peaks at 0.41 eV. An atom moves by 1.5 Å or more, so that distance is too long if a like site lies nearer. By the forces that set off that motion, the phonons' mean energy is 12 meV, and so the Huang–Rhys factor is 17. That makes the band 0.12 eV wide at half its height in the cold, and 0.24 eV at 300 K. The two states' parabolas cross 0.20 eV up, which is the classical barrier to capture without light. Any error in HSE06's gap passes into these energies.", "These numbers aren't settled, and are only for information. With the Fermi level at the valence-band top, the formation energy came out at 3.12 eV at a charge of −1. Counted from the valence-band top, the runs put the level (0/−1) at 0.61 eV and the level (−1/−2) at 0.96 eV.", "At a charge of −3 and −4, where it isn't stable, the last carriers may be the band's own, which only so small a cell holds near the defect. The size correction reaches 3.0 eV in the first supercell, so the energy at a charge of −3 and −4 is less sure. Only the nearest neighbours are listed, so longer bonds may be left out."]}, "run_times": {"this_property": ["Our DFT code, r²SCAN single point, 2 runs (8 atoms): 11 s (200 k-points) and 14 s (75 k-points) on 4 vCPUs (Intel Xeon).", "Our DFT code, r²SCAN single point with band energies, 3 runs (8 atoms): from 9 s (5×5×5 k-mesh, bands at 4 k-points) to 24 s (147 k-points, bands at 70 k-points) on 4 vCPUs (Intel Xeon 6975P-C), summing to 44 s.", "Our DFT code, HSE06 single point with band energies (8 atoms, 75 k-points, bands at 3 k-points): 61 s on 16 vCPUs (AMD EPYC).", "Our DFT code, r²SCAN DFPT Γ-point phonons, permittivity and Born charges with their ground state (8 atoms, 200 k-points, further k-points of its own for the field's response): 5.5 min on 4 vCPUs (Intel Xeon Platinum 8488C).", "pydefect, finite-size charge corrections, 23 runs: 2 to 3 s each on 4 vCPUs, summing to 51 s.", "Its runs, timed or not, include those on the perfect crystal, and any on an element, but not those behind its hull of competing phases."]}}